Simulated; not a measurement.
{"formula": "BaPb", "space_group": "Cmcm", "property": "surface energy and work function", "of": {"face": "(0 0 1)", "termination": "half a plane of BaPb, with BaPb at 2.43 Å beneath it as cut"}, "method": {"name": "r²SCAN on a slab", "program": "dft", "known_error": "In our r²SCAN tests, work functions were 0.2 eV too low on average and up to 0.7 (37 faces of 16 crystals), and five elements' mean surface energies within 21% of measurement; compounds' are untested."}, "notes": ["The surface stress is rough: in our test on one face of a metal, it went from 0.8 to 1.9 N/m with the mesh and the thickness.", "The cut leaves half of one plane on each side, and a face that ends in a whole plane can have very different values.", "The cut breaks 14.6 Ba–Pb (3.69 to 3.79 Å), 2.9 Ba–Ba (4.15 Å) and 2.9 Pb–Pb (3.14 Å) bonds per nm², for the two new faces together.", "The slab is bare and stoichiometric. A learned potential (PET-OMat) chose its cut and starting positions, from which r²SCAN relaxed it. A reconstruction may have been missed, and no other thickness was tried.", "The values leave out spin–orbit coupling."], "structure": {"cell": {"a": 5.388, "b": 12.736, "c": 4.867}, "sites": [["Ba", "4c", 0, 0.1318, 0.25], ["Pb", "4c", 0, 0.422, 0.25]], "relaxed_in": "r²SCAN", "starting_structure": "a calculated one from the Materials Project", "slab": {"atoms": 24, "thickness_A": 14.6, "surface_cell": {"a": 6.91, "b": 10.29, "gamma": 74.7}}}, "values": {"surface_energy_J_per_m2": 0.56, "work_function_eV": 2.9, "tensile_surface_stress_averaged_over_directions_N_per_m": 0.5, "outer_atoms_move_out_from_slab_middle_A": {"Ba": -0.13, "Pb": -0.23}}, "ground_state": {"method": "r²SCAN", "program": "dft", "energy_above_hull_meV_per_atom": 0, "magnetic_order": "none"}, "notes_on_the_results": {"notes": ["The slab has a gap of 0.12 eV, at whose middle the Fermi level is taken.", "Another cut of this face gives 0.5 J/m²."]}, "run_times": {"this_property": ["The learned potential PET-OMat, first guess at the structure, which DFT may not use (4 atoms): 11 s on 4 vCPUs (Intel Xeon).", "The learned potential PET-OMat, screening and relaxations of candidate slabs, 3 runs (at most 112 atoms): from 22 s (1 face) to 67 s (13 faces) on 16 vCPUs, summing to 1.9 min.", "r²SCAN relaxation in a fixed cell (8 atoms, 56 k-points, cell with vacuum, 4 steps): 34 s on 4 vCPUs (Intel Xeon 6975P-C).", "r²SCAN relaxation in a fixed cell, 3 runs (cell with vacuum): from 20 s (12 atoms, 49 k-points, 4 steps) to 37 s (24 atoms, 24 k-points, 5 steps) on 16 vCPUs, summing to 92 s.", "r²SCAN single point, 4 runs: from 16 s (4 atoms, 1,452 k-points) to 84 s (4 atoms, 1,344 k-points) on 4 vCPUs, summing to 2.7 min.", "r²SCAN single point, 4 runs: from 18 s (12 atoms, 121 k-points, cell with vacuum) to 55 s (24 atoms, 48 k-points, cell with vacuum) on 16 vCPUs, summing to 2.1 min.", "r²SCAN single point with band energies (24 atoms, 48 k-points, bands at 17 k-points, cell with vacuum): 2.8 min on 16 vCPUs (Intel Xeon).", "Together these used 2.5 vCPU-hours.", "These runs were for 4 cuts of its faces together."]}}